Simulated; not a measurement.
{"material": "Au2TiAl", "structure_type": "Heusler", "space_group": "Fm-3m (225)", "method": "Plane-wave PAW DFT, on a perfect, fully ordered crystal. r²SCAN, PBEsol and RPBE each relaxed it at 0 K within its space group, and searched its primitive cell for a lower electronic or magnetic state. Each keeps its own lattice. The main method is r²SCAN, whose lattice and moments any further method takes, with no such search. Spin–orbit coupling is left out unless it's named. Each film or square line is a flawless single crystal at 295 K, with the bulk's bands, and with walls that are assumed to scatter every electron diffusely. Grain boundaries, liners, surface states and confinement are left out, so the narrowest widths only show that model's limit. It's solved in the relaxation-time approximation, in which each state takes the transport time of the nearest patch of the Fermi surface in the bulk's full Boltzmann solution for scattering by phonons. A mean is over 192 evenly spread orientations, as for long grains in series.", "lab_check": "This model passed its lab check on elemental metals' films. With diffuse faces the main method differed from 16 measured rises in resistivity of thin single-crystal films, of 6 elemental metals and nearly all from one laboratory, by 39% on average (12 too low), where our limit for passing is 50%, and gave about half of the one magnet's. It differed from 12 less certain values by a factor of 1.5 on average. An earlier study of this model missed a stricter limit on more films. Lines are unchecked. No compound has a firm check.", "conventional_cell_by_method": {"r²SCAN": {"a_A": 6.4121}, "PBEsol": {"a_A": 6.377}, "RPBE": {"a_A": 6.5081}}, "primitive_cell_in_r²SCAN": {"vectors_A": [[0.0, 3.2061, 3.2061], [3.2061, 0.0, 3.2061], [3.2061, 3.2061, 0.0]], "fractional_sites": [["Ti", 0.5, 0.5, 0.5], ["Al", 0.0, 0.0, 0.0], ["Au", 0.75, 0.75, 0.75], ["Au", 0.25, 0.25, 0.25]]}, "doubts": ["Some of these results are doubtful; see the notes after them."], "largest_difference_from_a_fuller_solution_on_the_Cartesian_axes_at_5_to_20_nm_percent": {"RPBE": 0.9}, "widths_nm": [2, 3, 4, 5, 7, 10, 15, 20, 30, 50], "mean_resistivity_uohm_cm": {"RPBE": {"bulk": 51.5, "film": [84.1, 73.1, 67.4, 64.0, 60.2, 57.4, 55.3, 54.3, 53.3, 52.6], "line": [117.0, 94.4, 83.1, 76.3, 68.7, 63.2, 59.1, 57.1, 55.2, 53.7]}}, "least_and_most_of_the_orientations_tried_in_RPBE_uohm_cm": {"film": {"5 nm": [61.6, 65.7], "10 nm": [56.5, 58.0], "20 nm": [53.9, 54.6]}, "line": {"5 nm": [72.0, 78.5], "10 nm": [61.5, 64.1], "20 nm": [56.3, 57.5]}}, "by_top_face_in_RPBE_uohm_cm": {"(001), with the current along [110]": {"film": {"5 nm": 63.0, "10 nm": 57.0, "20 nm": 54.1}, "line": {"5 nm": 77.4, "10 nm": 63.4, "20 nm": 57.1}}, "(001), with the current at right angles to [110]": {"film": {"5 nm": 63.0, "10 nm": 57.0, "20 nm": 54.1}, "line": {"5 nm": 77.4, "10 nm": 63.4, "20 nm": 57.1}}, "(110), with the current along [1-10]": {"film": {"5 nm": 64.6, "10 nm": 57.6, "20 nm": 54.4}, "line": {"5 nm": 77.4, "10 nm": 63.4, "20 nm": 57.1}}, "(110), with the current at right angles to [1-10]": {"film": {"5 nm": 61.6, "10 nm": 56.5, "20 nm": 53.9}, "line": {"5 nm": 72.0, "10 nm": 61.5, "20 nm": 56.3}}, "(111), with the current along [10-1]": {"film": {"5 nm": 65.7, "10 nm": 58.0, "20 nm": 54.6}, "line": {"5 nm": 78.5, "10 nm": 64.1, "20 nm": 57.5}}, "(111), with the current at right angles to [10-1]": {"film": {"5 nm": 65.7, "10 nm": 58.0, "20 nm": 54.6}, "line": {"5 nm": 76.4, "10 nm": 63.3, "20 nm": 57.1}}}, "no_result": {"r²SCAN": "Its harmonic phonons have imaginary modes, of up to 2.5i meV, beside which the resistivity has no converged value. With any such modes left out, the bulk's mean came to 59.2 µΩ cm at 295 K, which may be far off.", "PBEsol": "Its harmonic phonons have imaginary modes, of up to 3.3i meV, beside which the resistivity has no converged value. With any such modes left out, the bulk's mean came to 60.9 µΩ cm at 295 K, which may be far off.", "r²SCAN with spin–orbit coupling": "Its harmonic phonons have imaginary modes, of up to 3.5i meV, beside which the resistivity has no converged value. With any such modes left out, the bulk's mean came to 76.9 µΩ cm at 295 K, which may be far off."}, "mean_resistivity_of_a_10_nm_line": {"over_copper's_in_the_same_functional": {"RPBE": 7.28}}, "mean_resistivity_of_a_5_nm_line": {"over_copper's_in_the_same_functional": {"RPBE": 4.95}}, "notes_on_the_results": {"doubts": ["Its lattice has imaginary harmonic phonons at 295 K in r²SCAN, PBEsol and r²SCAN with spin–orbit coupling, of up to 3.5i meV. Whether the real crystal keeps this structure wasn't calculated."]}, "run_times": ["r²SCAN relaxation of the crystal, with a search for lower electronic states, in the DFT code (4 atoms): 152 s on 32 vCPUs (AMD EPYC).", "PBEsol relaxation of the crystal, with a search for lower electronic states, in the DFT code (4 atoms): 25 s on 32 vCPUs (AMD EPYC).", "RPBE relaxation of the crystal, with a search for lower electronic states, in the DFT code (4 atoms): 29 s on 32 vCPUs (AMD EPYC).", "r²SCAN phonons and phonon-limited resistivity, in the DFT code (4 atoms): 270 s on 32 vCPUs (Intel Xeon).", "PBEsol phonons and phonon-limited resistivity, in the DFT code (4 atoms): 158 s on 32 vCPUs (AMD EPYC).", "RPBE phonons and phonon-limited resistivity, in the DFT code (4 atoms): 268 s on 32 vCPUs (AMD EPYC).", "r²SCAN with spin–orbit coupling phonons and phonon-limited resistivity, in the DFT code (4 atoms): 1,149 s on 32 vCPUs (AMD EPYC)."]}